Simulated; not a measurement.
{"formula": "TlDyS2", "space_group": "R-3m", "property": "large polarons", "method": {"name": "r²SCAN+rVV10, by Fröhlich's model and Feynman's solution of it, from the band masses, the Born charges and the vibrations at Γ, with the response to a field in r²SCAN", "program": "our DFT code", "known_error": "In our tests on six simple semiconductors and halides, the electrons' coupling lay within 20% of the value that follows from measurements in five (listed by Devreese, arXiv:cond-mat/0004497) and was half of it in CuCl (whose measured phonon we took from memory), and holes, edges of d or f bands and compounds of Pb, Bi or Po weren't tested; none of those tests used our PAW files with 4f in the core."}, "notes": ["Spin–orbit coupling is left out. Where an edge is made of the levels of Tl, other than s levels, it can change that carrier's mass severalfold, and the other values change with the mass.", "With 4f held in the core, the band edges are those of the other electrons, and the real crystal may have a 4f level between them.", "Masses are in electron masses, at the polar phonons' energy from each band edge, and α is the Fröhlich coupling. The model leaves out short-range forces, which can trap a carrier whatever its α.", "Here k is in the reciprocal vectors of the cell that is given.", "The remaining notes are on the crystal's structure and ground state.", "Dy is calculated as trivalent, with its 4f electrons held in the core, so their moment and levels are left out. Its PAW file is pslibrary's, regenerated with an added f projector that was set by agreement with VASP.", "The gap in r²SCAN+rVV10 is typically 20 to 30% too narrow, by our tests.", "With spin–orbit coupling a gap in r²SCAN+rVV10 is usually too narrow, so it needn't be nearer the real one than the gap without.", "The ground state's values with spin–orbit coupling are our DFT code's without it, plus the changes that VASP finds in r²SCAN, since our DFT code can't add it with our PAW files that hold 4f electrons in the core."], "caution": "The crystal's structure or ground state is in some doubt; see the notes after the results.", "structure": {"cell": {"a": 3.984, "c": 22.374}, "sites": [["Tl", "3a", 0, 0, 0], ["Dy", "3b", 0, 0, 0.5], ["S", "6c", 0, 0, 0.2333]], "relaxed_in": "r²SCAN+rVV10", "starting_structure": "a calculated one from the Materials Project"}, "values": {"electron_frohlich_coupling": 2.61, "electron_polaron_binding_meV": 77, "electron_polaron_mass_m_e": 2.1, "hole_frohlich_coupling": 1.41, "hole_polaron_binding_meV": 41, "hole_polaron_mass_m_e": 0.45, "mean_longitudinal_polar_phonon_meV": 28}, "ground_state": {"method": "r²SCAN+rVV10", "program": "our DFT code", "energy_above_hull_meV_per_atom": 0, "magnetic_order_without_4f_moments": "none"}, "notes_on_the_results": {"notes": ["ε∞ is 6.69 and ε₀ is 21.9, and 1/ε∞ − 1/ε₀, as a mean over directions, is 0.103. The longitudinal polar modes that screen most lie between 12 and 36 meV. One mean stands for them only roughly.", "Electrons, at the zone-boundary point k = (0, 0.5, 1): the conductivity mass is 1.2, and α uses ⟨√m⟩² = 1.3. Summed over the polar modes, α is 2.61, and with a mean phonon of 29 meV the length √(ħ/2mω) is 10.3 Å. The polaron is bound by 77.1 meV, and its mass is 2.1.", "Holes, at the zone-boundary point k = (0, 0, 1.5): the conductivity mass is 0.34, and α uses ⟨√m⟩² = 0.37. Summed over the polar modes, α is 1.41, and with a mean phonon of 29 meV the length √(ħ/2mω) is 18.9 Å. The polaron is bound by 41.1 meV, and its mass is 0.45. With the band's anisotropy, the coupling is taken to add to the polaron's mass as α = 1.62 would in a round band. By direction and band, the masses run from about 0.18 to 0.58 or more, so one mass stands for them only roughly.", "The remaining notes are on the crystal's structure and ground state.", "The ground state's band edges weren't searched for again with spin–orbit coupling, so its gap with that may be too wide."]}, "run_times": {"this_property": ["Our DFT code, r²SCAN+rVV10 finite-difference Γ-point phonons with their ground state (4 atoms, 196 k-points): 52 s on 16 vCPUs (AMD EPYC).", "Our DFT code, r²SCAN DFPT permittivity and Born charges with their ground state (4 atoms, 196 k-points, 256-point k-mesh for the field's response in a reduced basis, 1,920-point k-mesh for the sum of the electric susceptibility): 2.7 min on 4 vCPUs (AMD EPYC).", "Our DFT code, r²SCAN+rVV10 single point with band energies, 3 runs (4 atoms, 100 k-points): from 6 s (bands at 56 k-points) to 8 s (bands at 98 k-points) on 4 vCPUs (AMD EPYC), summing to 20 s.", "Together these used 26 vCPU-minutes."]}}